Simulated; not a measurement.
{"formula": "CoMoO3(SeO3)·H2O", "space_group": "P-1", "property": "electronic permittivity and Born charges", "method": {"name": "HSE06 perturbation theory, with the ions held, on the structure from r²SCAN+U (U = 2.3 eV on Co and 2.7 eV on Mo), in its magnetic order", "program": "dft", "known_error": "In our tests of HSE06 on 15 magnetic insulators, beside four in which it gave no value or didn't finish, the electronic permittivity was typically 6% from the measured one, and no crystal's mean error was much over 10%, except in two compounds of Eu, whose values were 20 and 51% too high, but no tested crystal was molecular or hydrogen-bonded."}, "notes": ["The indices and the reflectance, at normal incidence, hold well below the gap and above the vibrations, and the polarisability is by Clausius and Mossotti's relation. A single permittivity is a mean over directions, and the single index and the reflectance follow from the mean electronic permittivity. The principal indices are listed lowest first, and the birefringence is their spread.", "Tensors have x along a and y in the plane of a and b, and a Born tensor is that of the atom at its site's listed position, with a row for each direction of the field. An element's sites are numbered in the structure's order.", "The structure's stability wasn't tested in HSE06.", "The remaining notes are on the crystal's structure and ground state.", "In our tests on oxides, the gap in r²SCAN with a U missed measured ones by 0.5 eV on average, and was about as often too wide as too narrow.", "r²SCAN+U can choose the wrong magnetic order, or give one to a crystal that really has none."], "values": {"electronic_permittivity": 3.74, "refractive_index": 1.93, "principal_refractive_indices": [1.852, 1.948, 1.998], "birefringence": 0.146, "reflectance_below_the_gap": 0.101, "electronic_polarisability_Å3_per_formula_unit": 15.5, "electronic_permittivity_tensor": [[3.72, -0.25, 0.06], [-0.25, 3.74, 0.12], [0.06, 0.12, 3.75]], "born_charges_e": [{"site": "Co1", "mean": 2.46, "tensor": [[2.31, -0.15, 0.23], [-0.04, 2.34, 0.05], [0.39, -0.57, 2.74]]}, {"site": "Co2", "mean": 2.53, "tensor": [[2.6, 0.28, -0.1], [-0.44, 3.01, -0.44], [0.19, 0.18, 2.0]]}, {"site": "Mo", "mean": 5.11, "tensor": [[6.25, -0.88, 0.18], [-0.21, 4.54, 0.23], [0.71, 0.19, 4.54]]}, {"site": "H1", "mean": 0.73, "tensor": [[0.48, -0.25, -0.22], [-0.42, 0.82, 0.5], [-0.29, 0.38, 0.9]]}, {"site": "H2", "mean": 0.71, "tensor": [[1.01, -0.09, -0.37], [-0.02, 0.29, -0.05], [-0.73, 0.01, 0.83]]}, {"site": "Se", "mean": 2.86, "tensor": [[1.81, -0.26, 0.64], [-0.39, 3.3, 0.24], [0.19, 0.15, 3.47]]}, {"site": "O1", "mean": -1.51, "tensor": [[-1.13, 0.28, 0.83], [0.15, -0.67, -0.34], [0.93, -0.29, -2.74]]}, {"site": "O2", "mean": -2.04, "tensor": [[-2.74, -0.02, -1.21], [0.01, -1.87, 0.3], [-1.17, 0.14, -1.52]]}, {"site": "O3", "mean": -1.56, "tensor": [[-1.12, 0.44, -0.27], [0.06, -1.1, 0.38], [0.38, 0.84, -2.44]]}, {"site": "O4", "mean": -1.77, "tensor": [[-1.95, 1.31, 0.35], [1.15, -2.77, -0.13], [0.08, -0.16, -0.59]]}, {"site": "O5", "mean": -1.58, "tensor": [[-1.49, 0.36, -0.25], [1.28, -1.82, 0.34], [-0.23, 0.07, -1.41]]}, {"site": "O6", "mean": -2.16, "tensor": [[-2.3, -0.93, 0.1], [-1.38, -2.14, -0.98], [-0.54, -0.98, -2.02]]}, {"site": "O7", "mean": -1.29, "tensor": [[-1.27, -0.01, 0.14], [0.01, -1.23, -0.28], [0.38, -0.16, -1.38]]}]}, "structure": {"cell": {"a": 4.973, "b": 6.622, "c": 8.876, "alpha": 91.04, "beta": 97.75, "gamma": 110.07}, "sites": [["Co", "1a", 0, 0, 0], ["Co", "1h", 0.5, 0.5, 0.5], ["Mo", "2i", 0.2056, 0.9052, 0.6056], ["H", "2i", 0.3839, 0.3644, 0.1365], ["H", "2i", 0.4624, 0.7411, 0.9809], ["Se", "2i", 0.1405, 0.6885, 0.2415], ["O", "2i", 0.1459, 0.9583, 0.7864], ["O", "2i", 0.1636, 0.1897, 0.5103], ["O", "2i", 0.2153, 0.7839, 0.0735], ["O", "2i", 0.2687, 0.6619, 0.6048], ["O", "2i", 0.3341, 0.5261, 0.2776], ["O", "2i", 0.3677, 0.9145, 0.3712], ["O", "2i", 0.3571, 0.256, 0.0541]], "relaxed_in": "r²SCAN+U (U = 2.3 eV on Co and 2.7 eV on Mo)", "starting_structure": "a measured one from the Crystallography Open Database"}, "ground_state": {"method": "r²SCAN+U", "program": "dft", "energy_above_hull_meV_per_atom": 0, "magnetic_order": "antiferromagnetic"}, "run_times": {"this_property": ["HSE06 single point (48 atoms, 12 k-points, spin-polarised): 48 min on 16 vCPUs (AMD EPYC).", "HSE06 DFPT permittivity and Born charges with their ground state (48 atoms, 12 k-points, further k-points of its own for the field's response, spin-polarised): 17 min on 32 vCPUs (AMD EPYC).", "Together these used 22 vCPU-hours."]}}